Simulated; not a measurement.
{"formula": "Cu2GeSe3", "space_group": "Cc", "property": "spontaneous polarisation and its reversal", "method": {"name": "r²SCAN, with a search for a non-polar structure from which the Berry phase could be followed, at 0 K", "program": "The DFT code, with our own scripts for that search", "known_error": "The error of these figures isn't known, since our tests against measurement counted no such run."}, "notes": ["Of six far references that were found, DFT was given only the two that a learned potential, PET-OMat, chose after relaxing each itself. No value here is the potential's.", "The search can miss a real ferroelectric, as in our tests it did NaNO₂, which reverses by turning its groups.", "The remaining notes are on the crystal's structure and ground state.", "r²SCAN puts Cu's and Ag's filled d levels too high, so such a compound's gap is typically 0.6 to 1.1 eV too narrow, and can close."], "caution": "Some of these results are doubtful; see the notes after them.", "values": {"spontaneous_polarisation_μC_per_cm2": null, "switching_barrier_upper_bound_meV_per_atom": null, "polar_well_depth_upper_bound_meV_per_atom": null, "ideal_switching_field_upper_bound_MV_per_cm": null}, "structure": {"cell": {"a": 6.784, "b": 11.822, "c": 6.826, "beta": 109.16}, "sites": [["Cu", "4a", 0, 0.0842, 0], ["Cu", "4a", 0.0117, 0.2521, 0.5025], ["Ge", "4a", 0.0228, 0.4129, 0.0196], ["Se", "4a", 0.3798, 0.0847, 0.1314], ["Se", "4a", 0.3851, 0.2498, 0.6321], ["Se", "4a", 0.3931, 0.4151, 0.1281]], "relaxed_in": "r²SCAN", "starting_structure": "a measured one from the Crystallography Open Database"}, "ground_state": {"method": "r²SCAN", "program": "dft", "energy_above_hull_meV_per_atom": 12, "magnetic_order": "none"}, "notes_on_the_results": {"notes": ["This run failed a check, so its figures are only in these notes, as calculated, and aren't given as values. In r²SCAN the crystal's own gap is only 0.07 eV, under our limit of 0.15 eV, below which a Berry phase may not be converged. The non-polar structure that was found is so distant that, without a firm path to it, it says little of the polar well.", "No polarisation or barrier is given. The reference is a non-polar structure halfway to the reversed crystal, but it has no gap, or nearly none, in r²SCAN (whose gaps are usually too narrow). Each atom is taken straight to a nearby place of its kind in the reversed copy, so routes on which a group turns far, and most on which layers slide, aren't tried.", "Relaxed with its symmetry held, the reference has space group P-1, and came out 275 meV per atom above the crystal.", "With its own axes and origin, it has a = 6.277 Å, b = 6.549 Å, c = 7.615 Å, alpha = 89.33°, beta = 66.81° and gamma = 64.21°, with Cu at 1a (0, 0, 0), Cu at 1c (0, 0.5, 0), Cu at 2i (0.1733, 0.6795, 0.4557), Ge at 1d (0.5, 0, 0), Ge at 1f (0.5, 0, 0.5), Se at 2i (0.0843, 0.9914, 0.6883), Se at 2i (0.2391, 0.3169, 0.3227) and Se at 2i (0.4146, 0.3163, 0.7596).", "Another reference, in space group C2/c, lies 319 meV per atom above the crystal. It gives no polarisation, since it has no gap, or nearly none, in r²SCAN (whose gaps are usually too narrow).", "The search found only far references, which take a large shear, or a shift of over 1.2 Å for some atom or 0.56 Å as a root mean square. A real crystal may well not switch by so long a route."]}, "run_times": {"this_property": ["The learned potential PET-OMat, screening of polarisation-switching paths (12 atoms, 6 paths): 41 s on 4 vCPUs (AMD EPYC).", "r²SCAN relaxation, 5 runs (12 atoms): from 32 s (144 k-points, 6 steps) to 86 s (180 k-points, 16 steps) on 16 vCPUs (AMD EPYC), summing to 4.5 min.", "r²SCAN single point (12 atoms, 384 k-points): 25 s on 16 vCPUs (AMD EPYC).", "Together these used 81 vCPU-minutes."]}}